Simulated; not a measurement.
{"formula": "Ag3CrO4Cl", "space_group": "P4/nmm", "property": "infrared spectrum", "method": {"name": "r²SCAN, from the harmonic vibrations at Γ and the Born charges", "program": "dft", "known_error": "In our tests of r²SCAN on 200 measured infrared and Raman lines of 41 crystals, half of the frequencies were within 1.6% and nine in ten within 7%, soft ones worst, but no intensity was compared with a measurement."}, "notes": ["By symmetry, the optical modes are 4A1g + 3B1g + B2g + 6Eg, seen in Raman spectra alone; 6A2u + 8Eu, seen in infrared spectra alone; and 2A1u + A2g + 3B1u + 3B2u, seen in neither.", "Only a few kinds of bond are examined in naming a mode's motion, so it may also stretch others.", "The lines are at their harmonic, transverse frequencies, and a negative one is imaginary. Stability away from Γ wasn't calculated. Intensities are areas, averaged over directions and for a mole of the formula as it's written. A relative one has the largest as 100, and is null where symmetry forbids the line. Brackets give the direction of the field that is absorbed. Only the main shares of the kinetic energy are given.", "The remaining notes are on the crystal's structure and ground state.", "The gap in r²SCAN is typically 20 to 30% too narrow, by our tests."], "values": {"infrared_active_lines": 14, "strongest_line_cm-1": null, "as_calculated_for_the_unstable_structure": {"strongest_line_cm-1": 847, "its_intensity_km_per_mol": 2745, "total_intensity_km_per_mol": 4572, "highest_polar_longitudinal_frequency_cm-1": 917, "lines": [{"frequency_cm-1": -51, "symmetry": "A2g", "relative_intensity": null, "raman_active": false, "kinetic_energy": "O 100%", "motion": "turns CrO₄ groups"}, {"frequency_cm-1": 33, "symmetry": "Eg", "relative_intensity": null, "raman_active": true, "kinetic_energy": "Ag 35%, O 26%, Cl 20%"}, {"frequency_cm-1": 33, "symmetry": "Eu (⊥ c)", "relative_intensity": 0, "raman_active": false, "kinetic_energy": "Ag 89%"}, {"frequency_cm-1": 38, "symmetry": "A1u", "relative_intensity": null, "raman_active": false, "kinetic_energy": "Ag 100%"}, {"frequency_cm-1": 43, "symmetry": "Eu (⊥ c)", "relative_intensity": 0, "raman_active": false, "kinetic_energy": "Ag 94%"}, {"frequency_cm-1": 49, "symmetry": "B1u", "relative_intensity": null, "raman_active": false, "kinetic_energy": "Ag 96%"}, {"frequency_cm-1": 52, "symmetry": "Eg", "relative_intensity": null, "raman_active": true, "kinetic_energy": "Ag 43%, O 31%, Cl 25%"}, {"frequency_cm-1": 54, "symmetry": "A1g", "relative_intensity": null, "raman_active": true, "kinetic_energy": "Ag 83%, Cl 17%"}, {"frequency_cm-1": 56, "symmetry": "B1g", "relative_intensity": null, "raman_active": true, "kinetic_energy": "O 58%, Cr 42%", "motion": "shifts CrO₄ groups"}, {"frequency_cm-1": 63, "symmetry": "A2u (∥ c)", "relative_intensity": 0, "raman_active": false, "kinetic_energy": "Ag 83%"}, {"frequency_cm-1": 74, "symmetry": "B2u", "relative_intensity": null, "raman_active": false, "kinetic_energy": "Ag 100%"}, {"frequency_cm-1": 77, "symmetry": "Eu (⊥ c)", "relative_intensity": 0, "raman_active": false, "kinetic_energy": "Ag 88%"}, {"frequency_cm-1": 81, "symmetry": "B1u", "relative_intensity": null, "raman_active": false, "kinetic_energy": "Ag 89%"}, {"frequency_cm-1": 96, "symmetry": "A2u (∥ c)", "relative_intensity": 3, "raman_active": false, "kinetic_energy": "Ag 62%, O 22%, Cr 16%"}, {"frequency_cm-1": 116, "symmetry": "Eu (⊥ c)", "relative_intensity": 10, "raman_active": false, "kinetic_energy": "O 52%, Cr 23%, Ag 23%", "motion": "stretches Ag–O"}, {"frequency_cm-1": 118, "symmetry": "A2u (∥ c)", "relative_intensity": 3, "raman_active": false, "kinetic_energy": "Ag 70%, O 16%"}, {"frequency_cm-1": 150, "symmetry": "B1u", "relative_intensity": null, "raman_active": false, "kinetic_energy": "O 85%, Ag 15%", "motion": "turns CrO₄ groups"}, {"frequency_cm-1": 171, "symmetry": "Eg", "relative_intensity": null, "raman_active": true, "kinetic_energy": "Cl 55%, O 33%", "motion": "stretches Ag–Cl"}, {"frequency_cm-1": 174, "symmetry": "Eu (⊥ c)", "relative_intensity": 3, "raman_active": false, "kinetic_energy": "Cl 66%, Ag 19%, O 15%", "motion": "stretches Ag–Cl"}, {"frequency_cm-1": 190, "symmetry": "Eg", "relative_intensity": null, "raman_active": true, "kinetic_energy": "O 66%, Ag 21%", "motion": "stretches Ag–O"}, {"frequency_cm-1": 196, "symmetry": "Eu (⊥ c)", "relative_intensity": 0, "raman_active": false, "kinetic_energy": "O 66%, Ag 19%", "motion": "stretches Ag–O"}, {"frequency_cm-1": 248, "symmetry": "A1g", "relative_intensity": null, "raman_active": true, "kinetic_energy": "Cl 83%, Ag 17%", "motion": "stretches Ag–Cl"}, {"frequency_cm-1": 254, "symmetry": "A2u (∥ c)", "relative_intensity": 0, "raman_active": false, "kinetic_energy": "Cl 81%, Ag 17%", "motion": "stretches Ag–Cl"}, {"frequency_cm-1": 324, "symmetry": "A1u", "relative_intensity": null, "raman_active": false, "kinetic_energy": "O 100%", "motion": "bends CrO₄ groups"}, {"frequency_cm-1": 341, "symmetry": "B2g", "relative_intensity": null, "raman_active": true, "kinetic_energy": "O 100%", "motion": "bends CrO₄ groups"}, {"frequency_cm-1": 350, "symmetry": "B2u", "relative_intensity": null, "raman_active": false, "kinetic_energy": "O 100%", "motion": "bends CrO₄ groups"}, {"frequency_cm-1": 350, "symmetry": "Eg", "relative_intensity": null, "raman_active": true, "kinetic_energy": "O 80%, Cr 20%", "motion": "bends CrO₄ groups"}, {"frequency_cm-1": 362, "symmetry": "Eu (⊥ c)", "relative_intensity": 0, "raman_active": false, "kinetic_energy": "O 79%, Cr 21%", "motion": "bends CrO₄ groups"}, {"frequency_cm-1": 362, "symmetry": "A1g", "relative_intensity": null, "raman_active": true, "kinetic_energy": "O 99%", "motion": "bends CrO₄ groups"}, {"frequency_cm-1": 380, "symmetry": "B1g", "relative_intensity": null, "raman_active": true, "kinetic_energy": "O 80%, Cr 20%", "motion": "bends CrO₄ groups"}, {"frequency_cm-1": 405, "symmetry": "A2u (∥ c)", "relative_intensity": 0, "raman_active": false, "kinetic_energy": "O 77%, Cr 23%", "motion": "bends CrO₄ groups"}, {"frequency_cm-1": 812, "symmetry": "B1g", "relative_intensity": null, "raman_active": true, "kinetic_energy": "O 62%, Cr 38%", "motion": "stretches Cr–O antisymmetrically"}, {"frequency_cm-1": 829, "symmetry": "B2u", "relative_intensity": null, "raman_active": false, "kinetic_energy": "O 100%", "motion": "stretches Cr–O symmetrically"}, {"frequency_cm-1": 835, "symmetry": "A1g", "relative_intensity": null, "raman_active": true, "kinetic_energy": "O 100%", "motion": "stretches Cr–O symmetrically"}, {"frequency_cm-1": 847, "symmetry": "Eu (⊥ c)", "relative_intensity": 100, "raman_active": false, "kinetic_energy": "O 65%, Cr 34%", "motion": "stretches Cr–O antisymmetrically"}, {"frequency_cm-1": 850, "symmetry": "Eg", "relative_intensity": null, "raman_active": true, "kinetic_energy": "O 65%, Cr 35%", "motion": "stretches Cr–O antisymmetrically"}, {"frequency_cm-1": 869, "symmetry": "A2u (∥ c)", "relative_intensity": 46, "raman_active": false, "kinetic_energy": "O 66%, Cr 34%", "motion": "stretches Cr–O antisymmetrically"}]}}, "structure": {"origin_choice": 2, "cell": {"a": 7.356, "c": 5.266}, "sites": [["Ag", "2c", 0.25, 0.25, 0.383], ["Ag", "4d", 0, 0, 0], ["Cr", "2b", 0.75, 0.25, 0.5], ["Cl", "2c", 0.25, 0.25, 0.8615], ["O", "8i", 0.25, 0.5691, 0.3123]], "relaxed_in": "r²SCAN", "starting_structure": "a measured one from the Crystallography Open Database"}, "ground_state": {"method": "r²SCAN", "program": "dft", "energy_above_hull_meV_per_atom": 4, "magnetic_order": "none"}, "notes_on_the_results": {"notes": ["No line or strength counts as a value, since the structure is unstable.", "The Born charges, as means over directions and each element's atoms, are 1.34 for Ag, 3.85 for Cr, −1.18 for Cl and −1.67 for O. A line's dipole needn't follow from the mean Born charges, since their principal values run from −3.65 to −0.67 for O.", "An imaginary frequency means that in r²SCAN the crystal would distort along that vibration. Moving the atoms along the vibration at 51i cm⁻¹ would lower the space group to P4/n."]}, "run_times": {"this_property": ["r²SCAN DFPT Γ-point phonons, permittivity and Born charges with their ground state (18 atoms, 48 k-points, further k-points of its own for the field's response): 59 s on 16 vCPUs (Intel Xeon)."]}}